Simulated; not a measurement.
{"formula": "W3Ir5", "space_group": "Cmmm", "property": "Bader charges", "method": {"name": "r²SCAN, with Bader's analysis of the density", "program": "our DFT code", "known_error": "In our tests on over 100 crystals, our DFT code's and VASP's mean charges of an element differed by 0.01 e in the median, and by about 0.3 e at most, in perchlorates, where our DFT code's match a calculation with all the electrons."}, "notes": ["Sites are numbered by element in the order of the structure's list, and are given only where an element's atoms differ by 0.05 e or more.", "A Bader charge is not an oxidation state: in a salt it's usually smaller, and in an alloy it also counts how the atoms share the space.", "Our own script averages the atoms' charges, and gives any maximum of the density on a bond between two like atoms of a non-metal or metalloid to those atoms.", "Electrons between the atoms, as in an electride, count as an atom's unless the density has a maximum there.", "The values leave out spin–orbit coupling."], "structure": {"cell": {"a": 7.768, "b": 7.794, "c": 3.886}, "sites": [["W", "2a", 0, 0, 0], ["W", "4h", 0.2514, 0, 0.5], ["Ir", "2b", 0.5, 0, 0], ["Ir", "4e", 0.25, 0.25, 0], ["Ir", "4j", 0, 0.247, 0.5]], "relaxed_in": "r²SCAN", "starting_structure": "a calculated one from the Alexandria database"}, "values": {"mean_charges_e": {"W": 1.04, "Ir": -0.62}, "charges_of_unlike_sites_e": {"W1": 0.84, "W2": 1.13, "Ir1": -0.41, "Ir2": -0.66, "Ir3": -0.68}, "mean_basin_volumes_Å3": {"W": 12.7, "Ir": 15.9}}, "ground_state": {"method": "r²SCAN", "program": "our DFT code", "energy_above_hull_meV_per_atom": 88, "magnetic_order": "none"}, "run_times": {"this_property": ["Our DFT code, r²SCAN single point with Bader charges (8 atoms, 800 k-points): 62 s on 4 vCPUs (Intel Xeon)."]}}